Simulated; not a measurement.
{"formula": "Rb3IrF6", "space_group": "C2/m", "property": "electric field gradients and quadrupole couplings", "method": {"name": "r²SCAN", "program": "dft", "known_error": "These runs use's own PAW data, which differ from the ground state's."}, "notes": ["The gradients are for atoms at rest. Vzz is the tensor's principal value of largest size. A coupling is the size of eQVzz/h, for the isotope's tabulated quadrupole moment Q (Stone, IAEA, INDC(NDS)-0833, 2021). A site's number counts its element's sites in the structure's order.", "Spin–orbit coupling is left out, which can move the gradients at and beside Ir. In our tests it moved some heavy elements' by next to nothing, and Bi's in Bi₂Se₃ by over half.", "The remaining notes are on the crystal's structure and ground state.", "In our tests on compounds of Rh, Ir, Pd, Pt or Au with oxygen or a halogen, the gap in r²SCAN was typically 30 to 50% narrower than HSE06's, which may itself be too wide.", "With spin–orbit coupling a gap in r²SCAN is usually too narrow, so it needn't be nearer the real one than the gap without."], "values": {"sites": {"Rb1": {"Vzz_1e21_V_per_m2": -4.3, "asymmetry": 0.19, "isotope": "87Rb", "quadrupole_coupling_size_MHz": 13.9, "highest_NQR_line_MHz": 6.98}, "Rb2": {"Vzz_1e21_V_per_m2": 2.08, "asymmetry": 0.77, "isotope": "87Rb", "quadrupole_coupling_size_MHz": 6.73, "highest_NQR_line_MHz": 3.68}, "Ir": {"Vzz_1e21_V_per_m2": 1.51, "asymmetry": 0.42, "Vzz_axis": "at 62° to its shortest bond (to F)", "isotope": "191Ir", "quadrupole_coupling_size_MHz": 29.8, "highest_NQR_line_MHz": 15.3}, "F1": {"Vzz_1e21_V_per_m2": 14.3, "asymmetry": 0.07}, "F2": {"Vzz_1e21_V_per_m2": 14.0, "asymmetry": 0.04}}}, "structure": {"cell": {"a": 10.799, "b": 6.222, "c": 6.692, "beta": 122.85}, "sites": [["Rb", "2a", 0, 0, 0], ["Rb", "4i", 0.2358, 0, 0.7284], ["Ir", "2d", 0, 0.5, 0.5], ["F", "4i", 0.2945, 0, 0.2029], ["F", "8j", 0.0537, 0.2738, 0.3437]], "relaxed_in": "r²SCAN", "starting_structure": "a calculated one from the Open Quantum Materials Database"}, "ground_state": {"method": "r²SCAN", "program": "dft", "energy_above_hull_meV_per_atom": 10, "magnetic_order": "none"}, "notes_on_the_results": {"notes": ["By Löwdin's projections in the DFT code, Ir's d orbitals hold 7.16 electrons, and dxy + dx²−y² − (dxz + dyz)/2 − dz² is +0.08, with z along the axis of Vzz. These counts move charge from anions to cations, so they compare only between sites with like neighbours, and to about 0.03 electron. A positive imbalance makes Vzz more positive, but uneven p orbitals, which aren't counted, often outweigh it.", "The gradient at Ir is less sure than the known error says.", "The remaining notes are on the crystal's structure and ground state.", "The crystal's relaxation began in space group P-1 with 10 atoms in the primitive cell, and ended within 0.03 Å of the higher symmetry of space group C2/m."]}, "run_times": {"this_property": ["r²SCAN single point with electric field gradients (10 atoms, 6×6×6 k-mesh): 55 s on 4 vCPUs (Intel Xeon).", "r²SCAN single point (10 atoms, 6×6×6 k-mesh): 12 s on 16 vCPUs (Intel Xeon).", "Together these used 6.9 vCPU-minutes."]}}